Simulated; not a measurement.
{"formula": "SrRu2Al10", "space_group": "Cmcm", "property": "Bader charges", "method": {"name": "r²SCAN, with Bader's analysis of the density", "program": "our DFT code", "known_error": "In our tests on over 100 crystals, our DFT code's and VASP's mean charges of an element differed by 0.01 e in the median, and by about 0.3 e at most, in perchlorates, where our DFT code's match a calculation with all the electrons."}, "notes": ["Sites are numbered by element in the order of the structure's list, and are given only where an element's atoms differ by 0.05 e or more.", "A Bader charge is not an oxidation state: in a salt it's usually smaller, and in an alloy it also counts how the atoms share the space.", "Our own script averages the atoms' charges, and gives any maximum of the density on a bond between two like atoms of a non-metal or metalloid to those atoms.", "Electrons between the atoms, as in an electride, count as an atom's unless the density has a maximum there."], "values": {"mean_charges_e": {"Sr": 1.23, "Ru": -4.8, "Al": 0.84}, "charges_of_unlike_sites_e": {"Al1": 1.12, "Al2": 0.78, "Al3": 0.79, "Al4": 0.59, "Al5": 0.89}, "mean_basin_volumes_Å3": {"Sr": 17.0, "Ru": 36.2, "Al": 12.6}}, "structure": {"cell": {"a": 9.117, "b": 10.307, "c": 9.183}, "sites": [["Sr", "4c", 0, 0.1203, 0.25], ["Ru", "8d", 0.25, 0.25, 0], ["Al", "8e", 0.229, 0, 0], ["Al", "8f", 0, 0.1636, 0.6012], ["Al", "8f", 0, 0.3775, 0.0489], ["Al", "8g", 0.1497, 0.6285, 0.25], ["Al", "8g", 0.2279, 0.3634, 0.25]], "relaxed_in": "r²SCAN", "starting_structure": "a calculated one from the Alexandria database"}, "ground_state": {"method": "r²SCAN", "program": "our DFT code", "energy_above_hull_meV_per_atom": 1, "magnetic_order": "none"}, "run_times": {"this_property": ["Our DFT code, r²SCAN single point with Bader charges (26 atoms, 240 k-points): 67 s on 16 vCPUs (AMD EPYC)."]}}